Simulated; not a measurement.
{"material": "A free film of tetragonal (P4₂/nmc) ZrO2 with (110) faces, 6 layers of cations thick, at its crystal's own lattice, with 1 × (O added as a peroxide) on each face of the cell", "series": ["A free film of tetragonal (P4₂/nmc) ZrO2 with (110) faces, 6 layers of cations thick, at its crystal's own lattice, with both faces ended alike. What changes is the ending.", "A free film of a compound in the phase tetragonal (P4₂/nmc) with (110) faces, 6 layers of cations thick, at its crystal's own lattice, with 1 × (O added as a peroxide) on each face of the cell. What changes is the compound.", "A free film of ZrO2 with faces that come from the fluorite cube's {100}, 6 layers of cations thick, at its crystal's own lattice, with 1 × (O added as a peroxide) on each face of the cell. What changes is the phase and its face.", "A free film of tetragonal (P4₂/nmc) ZrO2 with (110) faces, 6 layers of cations thick, at its crystal's own lattice, with n × (O added as a peroxide) on each face of the cell. What changes is the number n."], "method": "Plane-wave PAW DFT in VASP 6.6.1, with static nuclei and a 600 eV cutoff, on a neutral periodic film of Zr12O26 with 14 Å of vacuum and a dipole correction. It was cut from the crystal's r²SCAN+rVV10 structure (indexed on a cell of 3.595, 3.595 and 5.204 Å at 90.0°, 90.0° and 90.0°), with a face of 5.084 × 5.204 Å at 90.0°. Energies are on a 2×2 k-mesh that is shifted off Γ. Levels are on a 2×2 one with Γ, which can miss a band's edge, and so are HSE06's energies, as differences from r²SCAN+rVV10's. One-shot HSE06 is HSE06's energy and levels on r²SCAN+rVV10's orbitals, without self-consistency. There is no vibrational energy, substrate or electrode. The learned potential PET-MAD, with an electrostatic term of ours, relaxed 369 arrangements of a face on 1 cut of the crystal, with the inside held, and then 26 whole films. It also relaxed 2 starts made from the forms that like films take at another thickness or strain, in a smaller cell or in a like compound. With steps from PET-MAD, r²SCAN+rVV10 relaxed 3 structures, and this is the lowest that keeps the phase. The others ended -0.96 and -1.40 eV from it. No larger cell was searched, and no other phase unless this film or a like one fell into it. Every atom was free, with no symmetry. The other functionals' values are single points on that structure and on its crystal's. By our own marks, a film keeps its phase if at most a twentieth of its middle layers' bonds break, as few are new, and as vectors they lie within 0.3 Å of the crystal's on average, and keep 40% of the differences between their lengths. A bond that moves by over 1.2 Å counts as broken.", "known_errors": ["We have no measured energy for this sort of ending.", "The crystals' ionisation energies in HSE06, one-shot or self-consistent, against 9 from photoemission on oxides and GaN: 7% off on average (our mark is 10%), and 3 are too large in size; the changes between them are 71% off (mark 50%), and 24 of 27 go the right way. This missed our marks.", "A search with twice the effort, from another seed, found a lower form, by over 0.02 J/m², in 3 of 34 films with an ending or moved ions that keep their phase. The largest gain was 0.09 J/m², or 8% of their mean surface energy.", "The records give the forms so found, but a film with no such start may have missed as much.", "In PBEsol, Quantum ESPRESSO's energies for each area differ from VASP's by 1.1% on average, in 82 of our bare films.", "On average over the 319 of our bare ZrO2 films that had both, one-shot HSE06 differs from self-consistent HSE06 by 0.2% in the energy for each area, +0.05 eV (+0.6%) in the ionisation energy and +0.12 eV (+2.4%) in the gap."], "doubts": ["Some of these results are doubtful; see the notes after them."], "thickness_at_the_crystal's_density_nm": 1.53, "r²SCAN+rVV10_phase": "Of the 48 bonds that its middle has as cut, it has broken 0, and it has made 0 new. As vectors they lie 0.12 Å from the crystal's, and have 96% of the differences between their lengths. The coordination there is 6.5. So it keeps its phase. It is only metastable, as another film that was found lies 1.40 eV a cell (117 meV per cation) lower in r²SCAN+rVV10, at the same lattice. Of the 48 bonds that that one's middle has as cut, it has broken 6, and it has made 0 new. As vectors they lie 0.71 Å from the crystal's, and have -34% of the differences between their lengths. The coordination there is 6.5. So it has left its phase, as it was cut. Of the compound's crystals that we calculated, each turned and strained to fit, the nearest to its middle is monoclinic (P2₁/c), with the atoms a root-mean-square 0.22 Å off, and the next is non-polar orthorhombic (Pbcn), at 0.27 Å. That is no close fit.", "energies": {"about": "The film's energy over that of its crystal and the gases, for the area of its two faces, so it's their mean. The cell takes up 1 O2, as free molecules at 0 K.", "surface_energy_J_per_m2": {"r²SCAN+rVV10": 1.99, "r²SCAN": 1.803, "PBEsol": 1.66, "LDA": 1.791, "one-shot HSE06": 1.809, "HSE06": 1.801, "spread_as_percent_of_the_main_value": 17}, "the_compound's_usual_phase": "monoclinic (P2₁/c)", "the_film's_energy_over_that_phase's_crystal_and_the_gases_meV_per_cation": {"r²SCAN+rVV10": 608.5, "r²SCAN": 575.9, "PBEsol": 535.4, "LDA": 547.6, "one-shot HSE06": 594.6, "HSE06": 591.0}, "its_own_crystal's_part_of_that_meV_per_cation": {"r²SCAN+rVV10": 60.9, "r²SCAN": 79.8, "PBEsol": 78.7, "LDA": 54.7, "one-shot HSE06": 96.6, "HSE06": 95.3}, "coverage": "3.78 × (O added as a peroxide) per nm²", "energy_of_the_change_from_the_bare_film_eV": {"for": "each (O added as a peroxide)", "r²SCAN+rVV10": -0.243, "r²SCAN": -0.118, "PBEsol": -0.272, "LDA": -0.596, "one-shot HSE06": 0.041, "HSE06": 0.028, "methods_agree_on_the_sign": "no"}}, "r²SCAN+rVV10_stress": {"about": "The film's stress beyond its crystal's, as the mean of its two faces. It's positive where a face would shrink, and x is along the cell's first axis.", "surface_stress_N_per_m": {"xx": 3.82, "yy": 5.91, "xy": 0.02}}, "levels_eV": {"the_top's_vacuum_over_the_bottom's": {"r²SCAN+rVV10": 0.0, "r²SCAN": 0.0, "PBEsol": 0.0, "LDA": 0.0, "HSE06": 0.0}, "about_the_edges": "Against the vacuum beside each face. The film's own edges are its last filled and first empty levels, wherever in the film they lie. The crystal's edges are those of the bulk, placed by the mean potential at the middle layers' cations, so they leave out surface states and confinement.", "the_film's_own_edges": {"r²SCAN+rVV10": {"top": {"ionisation_energy": 7.26, "electron_affinity": 3.51}, "bottom": {"ionisation_energy": 7.26, "electron_affinity": 3.52}, "gap": 3.75}, "one-shot HSE06": {"top": {"ionisation_energy": 8.17, "electron_affinity": 3.04}, "bottom": {"ionisation_energy": 8.17, "electron_affinity": 3.04}, "gap": 5.13}, "HSE06": {"top": {"ionisation_energy": 8.16, "electron_affinity": 3.15}, "bottom": {"ionisation_energy": 8.16, "electron_affinity": 3.15}, "gap": 5.0}}, "the_crystal's_edges": {"r²SCAN+rVV10": {"top": {"ionisation_energy": 8.09, "electron_affinity": 3.51}, "bottom": {"ionisation_energy": 8.09, "electron_affinity": 3.51}, "gap": 4.58}, "one-shot HSE06": {"top": {"ionisation_energy": 8.81, "electron_affinity": 3.02}, "bottom": {"ionisation_energy": 8.81, "electron_affinity": 3.02}, "gap": 5.79}, "HSE06": {"top": {"ionisation_energy": 8.85, "electron_affinity": 3.15}, "bottom": {"ionisation_energy": 8.85, "electron_affinity": 3.15}, "gap": 5.7}}, "change_in_the_crystal's_ionisation_energy_from_the_bare_film_as_the_faces'_mean": {"r²SCAN+rVV10": 0.0, "one-shot HSE06": -0.01, "HSE06": 0.01, "methods_agree_on_the_sign": "too close to tell"}, "a_triplet's_energy_over_this_state_in_r²SCAN+rVV10": "about 3.9. "}, "r²SCAN+rVV10_structure": {"about": "Coordinations are Hoppe's effective ones, with their weighted bond lengths. An anion's charge is Bader's, with its hydrogens'. A face's anions are those down to 1.2 Å under its outer layer of cations.", "space_group_within_0.05_A": "P2", "its_cut_leaves_two_like_faces": true, "the_crystal": {"coordination": 6.7, "bond_A": 2.156, "bader_charge_e": 2.69, "anions": ["8 O on 4 cations at 2.23 Å, -1.34 e"]}, "layers_of_cations_from_the_top": {"coordination": [5.9, 6.7, 6.5, 6.5, 6.7, 5.9], "bond_A": [2.136, 2.166, 2.155, 2.155, 2.166, 2.136], "bader_charge_e": [2.62, 2.69, 2.68, 2.68, 2.69, 2.62]}, "spacings_between_them_A": [2.568, 2.563, 2.553, 2.564, 2.568], "their_changes_from_the_crystal's_percent": [1.0, 0.8, 0.4, 0.9, 1.0], "each_face's_anions_and_any_foreign_ones_inside": {"top": ["1 O on 2 cations at 2.03 Å, -1.23 e", "2 O on 4 cations at 2.24 Å, -1.34 e", "2 O of a peroxide on 2 cations at 2.24 Å, -0.69 e"], "bottom": ["1 O on 2 cations at 2.03 Å, -1.23 e", "2 O on 4 cations at 2.24 Å, -1.34 e", "2 O of a peroxide on 2 cations at 2.24 Å, -0.69 e"]}, "cell_A": [[5.084, 0.0, 0.0], [0.0, 5.204, 0.0], [0.0, 0.0, 28.9]], "fractional_positions": {"O": "0.3551 0.1586 0.7582; 0.1468 0.3598 0.7573; 0.7517 0.7492 0.7541; 0.2453 0.7674 0.6868; 0.7525 0.2181 0.6863; 0.2641 0.2703 0.6695; 0.7277 0.7072 0.6669; 0.7357 0.2887 0.5935; 0.2532 0.7058 0.5935; 0.2460 0.1988 0.5846; 0.7385 0.8004 0.5829; 0.7484 0.6851 0.5000; 0.2484 0.3051 0.5000; 0.2484 0.7929 0.5000; 0.7484 0.2000 0.5000; 0.7582 0.8004 0.4171; 0.2508 0.1989 0.4154; 0.2434 0.7059 0.4065; 0.7611 0.2889 0.4064; 0.7683 0.7079 0.3330; 0.2321 0.2706 0.3305; 0.7437 0.2186 0.3137; 0.2509 0.7677 0.3132; 0.7448 0.7495 0.2459; 0.3497 0.3600 0.2427; 0.1413 0.1587 0.2418", "Zr": "0.0011 0.9970 0.7245; 0.5056 0.4999 0.7189; 0.0027 0.4877 0.6333; 0.4972 0.9941 0.6324; 0.4977 0.4978 0.5457; 0.9972 0.9964 0.5426; 0.4996 0.9964 0.4573; 0.9990 0.4977 0.4543; 0.9995 0.9941 0.3675; 0.4939 0.4877 0.3667; 0.9908 0.5000 0.2810; 0.4953 0.9970 0.2755"}}, "notes_on_the_results": {"doubts": ["Any faces with which it leaves its phase are passed over, so its faces needn't be those that it has at other thicknesses.", "The bare film that its change counts from is only metastable, 0.54 J/m² over one that has left the phase, in r²SCAN+rVV10.", "No barrier towards the lower film was calculated, so this one may only rest on a shoulder on the way there."]}, "run_times": ["a crystal's r²SCAN+rVV10 relaxation in VASP, with steps from PET-MAD, 10 runs (12 to 24 atoms): 274 to 1,537 s each on 16 vCPUs (AMD EPYC, Intel Xeon).", "a search of the faces with the learned potential PET-MAD, 5 runs (36 to 38 atoms): 123 to 454 s each on 16 vCPUs (AMD EPYC, Intel Xeon).", "a film's r²SCAN+rVV10 relaxation in VASP, with steps from PET-MAD, 6 runs (36 to 38 atoms): 524 to 1,263 s each on 16 vCPUs (AMD EPYC, Intel Xeon).", "relaxations with the learned potential PET-MAD, 6 runs (36 to 38 atoms): 36 to 82 s each on 8 vCPUs (AMD EPYC, Intel Xeon).", "a film's single points in VASP, in r²SCAN+rVV10, r²SCAN, PBEsol and the LDA, with Bader's charges by critic2, 2 runs (36 to 38 atoms): 605 to 664 s each on 16 vCPUs (AMD EPYC, Intel Xeon).", "a film's r²SCAN+rVV10 single point in VASP, as a triplet (38 atoms): 2,313 s on 16 vCPUs (AMD EPYC).", "a film's one-shot HSE06 single point in VASP, after one in r²SCAN+rVV10, 2 runs (36 to 38 atoms): 319 to 553 s each on 16 vCPUs (AMD EPYC).", "a film's HSE06 single point in VASP, after one in r²SCAN+rVV10, 2 runs (36 to 38 atoms): 1,976 to 2,732 s each on 32 vCPUs (AMD EPYC, Intel Xeon).", "a crystal's single points in VASP, in r²SCAN+rVV10, r²SCAN, PBEsol and the LDA, with Bader's charges by critic2 (12 atoms): 221 s on 8 vCPUs (AMD EPYC).", "a crystal's one-shot HSE06 single point in VASP, after one in r²SCAN+rVV10, 3 runs (12 atoms): 158 to 197 s each on 8 vCPUs (AMD EPYC).", "a crystal's HSE06 single point in VASP, after one in r²SCAN+rVV10 (12 atoms): 736 s on 16 vCPUs (AMD EPYC).", "a crystal's single points in VASP, in r²SCAN+rVV10, r²SCAN, PBEsol and the LDA, with Bader's charges by critic2, 2 runs (12 atoms): 155 to 179 s each on 16 vCPUs (AMD EPYC).", "a crystal's HSE06 single point in VASP, after one in r²SCAN+rVV10, 2 runs (12 atoms): 952 to 1,148 s each on 32 vCPUs (AMD EPYC).", "a crystal's r²SCAN+rVV10 relaxation in VASP, with steps from PET-MAD, 2 runs (12 atoms): 330 to 446 s each on 8 vCPUs (Intel Xeon).", "a molecule's r²SCAN+rVV10 relaxation in VASP, with steps from PET-MAD, and its single points in the other functionals (2 atoms): 832 s on 16 vCPUs (AMD EPYC)."]}